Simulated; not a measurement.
{"formula": "CsH2SI", "space_group": "Pmma", "property": "relaxed structure and formation energy", "method": {"name": "r²SCAN+rVV10", "program": "dft", "known_error": "On layered crystals in our tests, it missed measured formation enthalpies by 0.08 eV per atom and volumes by 1.9% on average. Its competing phases and elements may have used any of our builds. Put on one zero, their energies agreed within 0.13 meV per atom in nine of ten, but about one magnetic run in fifty ended in another state."}, "notes": ["The values with spin–orbit coupling rest on a further run, with no atom moved. All the others leave it out.", "The hull is built from a list of measured and predicted phases of these elements, in the same method. Most of those were relaxed by a learned potential and then loosely by DFT, which in a few left the potential's cell as it was.", "The formation energy leaves out zero-point energy, which matters with so much hydrogen.", "Our list of phases has no other structure of this formula, so none was compared.", "The gap in r²SCAN+rVV10 is typically 20 to 30% too narrow, by our tests.", "With spin–orbit coupling a gap in r²SCAN+rVV10 is usually too narrow, so it needn't be nearer the real one than the gap without."], "caution": "Some of these results are doubtful; see the notes after them.", "structure": {"cell": {"a": 10.444, "b": 5.595, "c": 5.596}, "sites": [["Cs", "2a", 0, 0, 0], ["H", "4k", 0.25, 0.1779, 0.3657], ["S", "2e", 0.25, 0, 0.5314], ["I", "2f", 0.25, 0.5, -0.0002]], "relaxed_in": "r²SCAN+rVV10", "before_relaxation": {"source": "a calculated one, made by putting other elements into a structure from the Materials Project or the Crystallography Open Database and relaxing it with the learned potential PET-OMat", "space_group": "Pmma", "cell": {"a": 10.551, "b": 5.222, "c": 7.078}, "sites": [["Cs", "2a", 0, 0, 0], ["H", "4k", 0.25, 0.1881, 0.4877], ["S", "2e", 0.25, 0, 0.6215], ["I", "2f", 0.25, 0.5, 0.1629]]}}, "values": {"formation_energy_eV_per_atom": -0.786, "energy_above_hull_meV_per_atom": 40, "cohesive_energy_eV_per_atom": 2.78, "band_gap_eV": 4.06, "gap_is_direct": true, "least_direct_gap_eV": 4.06, "density_g_per_cm3": 2.98, "volume_Å3_per_atom": 32.7, "magnetic_order": "none", "formation_energy_with_spin_orbit_eV_per_atom": -0.781, "band_gap_with_spin_orbit_eV": 3.87, "least_direct_gap_with_spin_orbit_eV": 3.87, "dimensions_of_bonding": 2, "is_polar": false, "nearest_neighbours_Å": {"H–S": 1.36, "H–I": 2.73, "Cs–S": 3.7}, "neighbours": {"Cs": "4 S (2 at 3.70 and 2 at 3.96 Å) and 4 I at 3.83 Å [distorted CsS₄I₄ cube]", "H": "1 S at 1.36 Å, facing 1 I at 2.73 Å (S–H···I 174°)", "S": "2 H at 1.36 Å (94° apart) and 4 Cs (2 at 3.70 and 2 at 3.96 Å)", "I": "2 H at 2.73 Å (bonded to other atoms) and 4 Cs at 3.83 Å"}, "lowest_mixture_of_other_formulas": [{"formula": "H2S", "space_group": "Pbcm", "share_of_atoms": 0.6, "formation_energy_eV_per_atom": -0.175, "structure_is_from": "the Materials Project"}, {"formula": "CsI", "space_group": "Pm-3m", "share_of_atoms": 0.4, "formation_energy_eV_per_atom": -1.802, "structure_is_from": "the Materials Project"}], "energy_above_that_mixture_meV_per_atom": 40}, "notes_on_the_results": {"notes": ["DFT reaches this structure both by itself and after a learned potential has taken the relaxation's first steps. No distortion of lower symmetry was looked for, except any that an order of spins or orbitals brings, so the crystal may be unstable against one.", "The crystal's relaxation moved far from the starting structure.", "The strongest bonds, judged by their lengths, form layers, and the shortest contact between those is H–I at 2.73 Å. Between atoms other than H it is Cs–S at 3.96 Å.", "The formation energy is relative to bcc Cs, H₂ molecules, orthorhombic S₈ and solid I₂.", "No moments survive from a start with parallel spins.", "The band gap is direct, at Γ."]}, "run_times": {"relaxation_and_ground_state": ["r²SCAN+rVV10 single point, 3 runs (10 atoms): from 8 s (18 k-points) to 10 s (36 k-points, spin-polarised) on 4 vCPUs, summing to 27 s.", "r²SCAN+rVV10 relaxation, 3 runs (10 atoms): from 5 s (18 k-points, 2 steps) to 20 s (36 k-points, 8 steps) on 4 vCPUs (AMD EPYC), summing to 44 s.", "r²SCAN+rVV10 relaxation (10 atoms, 144 k-points, 2 steps): 6 s on 16 vCPUs (AMD EPYC).", "r²SCAN+rVV10 single point with band energies (10 atoms, 36 k-points, bands at 72 k-points): 10 s on 16 vCPUs (Intel Xeon).", "r²SCAN+rVV10 single point with band energies (10 atoms, 36 k-points, bands at 8 k-points): 11 s on 4 vCPUs (Intel Xeon).", "r²SCAN+rVV10+SOC single point with band energies, 2 runs (10 atoms, 18 k-points): 7 s (bands at 11 k-points) and 10 s (with a search for the band edges over many further k-points) on 16 vCPUs (Intel Xeon).", "Together these used 14 vCPU-minutes."]}}